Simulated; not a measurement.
{"formula": "Sc2Mn2C3", "space_group": "C2/m", "property": "Bader charges", "method": {"name": "r²SCAN, with Bader's analysis of the density", "program": "our DFT code", "known_error": "In our tests on over 100 crystals, our DFT code's and VASP's mean charges of an element differed by 0.01 e in the median, and by about 0.3 e at most, in perchlorates, where our DFT code's match a calculation with all the electrons."}, "notes": ["Sites are numbered by element in the order of the structure's list, and are given only where an element's atoms differ by 0.05 e or more.", "A Bader charge is not an oxidation state: in a salt it's usually smaller, and in an alloy it also counts how the atoms share the space.", "Our own script averages the atoms' charges, and gives any maximum of the density on a bond between two like atoms of a non-metal or metalloid to those atoms.", "Electrons between the atoms, as in an electride, count as an atom's unless the density has a maximum there.", "The remaining notes are on the crystal's structure and ground state.", "r²SCAN can give a metal moments that are too large, or that the real one lacks, and can choose the wrong order."], "structure": {"cell": {"a": 10.221, "b": 3.211, "c": 5.271, "beta": 108.16}, "sites": [["Sc", "4i", 0.3869, 0, 0.6886], ["Mn", "4i", 0.1518, 0, 0.8775], ["C", "2a", 0, 0, 0], ["C", "4i", 0.2801, 0, 0.2465]], "relaxed_in": "r²SCAN", "starting_structure": "a calculated one, made by putting other elements into a structure from the Materials Project or the Crystallography Open Database and relaxing it with the learned potential PET-OMat"}, "values": {"mean_charges_e": {"Sc": 1.69, "Mn": 0.81, "C": -1.67}, "charges_of_unlike_sites_e": {"C1": -1.74, "C2": -1.64}, "mean_basin_volumes_Å3": {"Sc": 10.2, "Mn": 10.9, "C": 13.3}}, "ground_state": {"method": "r²SCAN", "program": "our DFT code", "energy_above_hull_meV_per_atom": 37, "magnetic_order": "antiferromagnetic"}, "run_times": {"this_property": ["Our DFT code, r²SCAN single point with Bader charges (7 atoms, 1,152 k-points, spin-polarised): 48 s on 16 vCPUs (AMD EPYC)."]}}